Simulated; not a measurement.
{"material": "amorphous SiO₂/largely crystalline HfO₂ with an oxide layer of 50% Sm and 50% Ti", "family": "dipole layers between amorphous silica and largely crystalline hafnia", "design": {"dopant": "Ti", "codopant": "Sm", "share": 50}, "added_cations_1e14_per_cm2": {"Sm": 3.63, "Ti": 3.63}, "method": "Learned potentials made this structure. NEP89 quenched the two films, and PET-MAD relaxed them, and then, with every mass set to 25 u, melted the middle of the stack at 5000 K, held it at 3200 K for 4.5 ps, cooled it to 1400 K in 9 ps and then to 100 K, and relaxed it. r²SCAN in our DFT code at 500 eV (PAW, Γ point, dipole correction) then relaxed it for up to 12 steps, towards 0.12 eV/Å. Atoms tagged 0 stayed where the potentials put them, and those tagged 2 moved as one body. The undoped stacks' and crystalline oxides' values were calculated beforehand in our DFT code, with the same PAW files. A threshold shift is the vacuum step of a blank, which is the same stack with a layer of HfO₂, less this stack's. The learned potential is poor for open 4f shells, so it melted Y in place of Sm, and only the DFT relaxation tells the two apart. There Sm is trivalent, with its 4f electrons held in the core, so their levels are left out of the gap.", "check_against_measurements": "This method missed its check: for six elements, differences between mean shifts were 0.32 V off, where 0.25 was allowed and predicting no change gives 0.44. That supports a large change's direction, and not its size. The other quantities are unchecked. No measured shift was compared for Sm. Measured with Ti alone, in other stacks: about +0.25 V for 1 nm of its oxide (Maeng et al., Applied Physics Letters 96, 082905, 2010).", "limits": "There is no silicon channel, gate metal or fixed charge, and the layer was put at the interface by hand. The potentials have no explicit long-range electrostatics. PET-MAD's energies favour large dipoles more than r²SCAN's do, so it probably exaggerates differences between layers. The slab's free faces can set its gap. The melt's height is fixed by an assumed volume for each oxide, which the added thickness mostly repeats.", "note": "This is one small glass. Its step scatters from glass to glass by 0.6 to 1.2 V, depending on the layer, so only the mean of many is a prediction. A state's shares are as our DFT code divides it among the atoms, and another division would give other shares.", "caution": "Some of these results are doubtful; see the notes after them.", "zero_of_the_shifts": "The blank only adds HfO₂ to HfO₂, which should shift nothing, yet its vacuum step lies 0.26 ± 0.05 V from that of the stack with no layer, for an unknown cause. So the zero of these shifts is unsure by about that much, and those from the blank were mostly more negative than the measured ones. This layer's mean shift is negative from the blank and positive from the stack with no layer, so the calculation doesn't show which way it moves a threshold.", "threshold_shift_of_all_cells_V": {"mean": -0.202, "standard_error": 0.065, "cells": 126, "mean_from_the_stack_with_no_layer": 0.062}, "r2SCAN": {"vacuum_step_hafnia_less_silica_eV": -0.282, "slab_gap_eV": 3.535, "highest_filled_state_shares": {"O": 0.95, "Si": 0.0, "Hf": 0.05, "Ti": 0.0, "Sm": 0.0}, "lowest_empty_state_shares": {"O": 0.23, "Si": 0.0, "Hf": 0.07, "Ti": 0.68, "Sm": 0.02}, "threshold_shift_V": -1.641, "largest_force_left_eV_per_angstrom": 0.104, "dopants": {"Sm": {"effective_coordination_number": 5.58, "oxygen_bond_angstrom": 2.304, "share_of_its_oxygens_on_Si": 0.41, "share_of_its_oxygens_on_Hf": 0.53}, "Ti": {"effective_coordination_number": 4.47, "oxygen_bond_angstrom": 1.863, "share_of_its_oxygens_on_Si": 0.0, "share_of_its_oxygens_on_Hf": 0.76}}, "Si_O_Si_bridges": 45, "oxygens_on_one_Si": 7, "O_O_bonds": 0}, "structure_from_the_learned_potentials": {"cell_angstrom": [10.5, 10.5, 29.0], "elements": "O O O O O Si O Si O O O O Si O Si O Si O Si O O O O Si O Si Si Si O Si O O O Si O Si Si O Si Si O O Si O O Si O Si O O O O O O O Si Si O O O O Si O O O O O O Si O O Si O O O O Hf O Hf Hf Hf Hf O O O O O O O Hf O O O O O O Hf O Hf Hf O O O O O O Hf O O O O Hf O Hf O O O Hf O Hf O O O O Hf O O O O O Hf Hf Hf O O Hf Hf O O Hf O Hf Hf Hf O O O O Ti O Sm Sm Sm O O Sm Ti Ti Ti O O O O O O O", "tags": "1110100010101001100111111110100100011111110100100011001110100000010000101121112222212122212111212212111121221121212122222211221222121111121121121111111111111111111111", "positions_angstrom": [[4.722, 1.372, 10.549], [2.699, 7.746, 9.902], [5.157, 7.214, 10.438], [7.817, 4.798, 7.936], [2.54, 2.981, 11.344], [1.522, 1.25, 6.186], [5.402, 3.393, 7.679], [4.64, 0.647, 6.317], [6.028, 0.785, 12.547], [2.52, 8.545, 5.365], [4.202, 4.316, 9.733], [1.077, 5.396, 6.666], [4.251, 0.651, 9.293], [9.558, 6.74, 7.897], [8.636, 4.002, 6.78], [9.642, 0.931, 9.364], [3.676, 7.144, 11.095], [3.071, 0.876, 6.071], [10.462, 2.067, 8.539], [3.736, 7.951, 12.52], [0.363, 6.926, 11.518], [7.621, 6.757, 9.848], [3.405, 0.376, 12.525], [10.038, 5.501, 11.476], [0.463, 4.242, 11.94], [0.309, 8.401, 12.23], [3.072, 9.419, 13.289], [1.106, 8.886, 6.083], [6.625, 6.986, 12.604], [4.436, 5.568, 5.684], [0.708, 10.421, 5.623], [0.688, 3.024, 9.596], [4.964, 9.688, 5.683], [10.241, 6.297, 6.478], [1.336, 2.779, 5.58], [7.251, 10.22, 12.236], [3.737, 4.068, 11.266], [8.309, 0.762, 11.606], [4.562, 1.552, 12.45], [9.748, 0.498, 10.953], [3.387, 5.614, 11.667], [9.609, 5.143, 9.936], [2.011, 4.146, 6.212], [10.0, 9.417, 11.21], [1.316, 8.785, 7.709], [4.153, 4.334, 8.164], [0.327, 1.504, 11.661], [5.995, 3.208, 6.155], [0.04, 7.7, 5.7], [4.352, 5.691, 7.305], [10.148, 8.171, 13.725], [9.224, 4.808, 15.411], [7.597, 3.036, 6.049], [9.241, 5.176, 5.811], [2.957, 10.252, 9.264], [0.945, 2.924, 11.175], [6.672, 7.426, 11.029], [9.753, 3.099, 7.521], [7.507, 9.82, 13.791], [5.626, 4.54, 5.29], [3.855, 8.33, 7.604], [4.02, 8.399, 5.974], [4.667, 7.1, 5.238], [5.421, 1.825, 5.551], [1.115, 1.322, 7.73], [6.941, 9.06, 11.142], [2.792, 3.655, 7.565], [5.012, 0.698, 7.901], [2.661, 8.774, 8.627], [3.067, 4.83, 5.17], [4.768, 3.227, 12.181], [8.626, 5.834, 8.866], [7.756, 0.52, 18.185], [7.292, 8.144, 18.217], [2.232, 2.035, 23.828], [3.758, 2.47, 18.677], [5.657, 6.857, 18.256], [5.069, 8.22, 19.534], [7.482, 8.432, 23.401], [2.23, 5.846, 22.306], [0.482, 8.434, 23.404], [0.482, 3.182, 23.404], [7.482, 6.959, 22.013], [9.254, 8.36, 19.759], [0.481, 9.684, 21.819], [5.557, 3.326, 16.884], [0.482, 1.711, 22.014], [5.733, 7.287, 23.828], [0.482, 4.434, 21.821], [6.0, 1.736, 18.327], [9.23, 9.726, 23.775], [10.392, 5.317, 17.936], [9.235, 3.149, 19.981], [0.385, 8.28, 17.778], [9.231, 2.035, 23.827], [9.278, 0.342, 20.19], [3.982, 8.432, 23.405], [7.481, 1.71, 22.013], [9.123, 7.084, 18.164], [5.731, 5.846, 22.306], [2.035, 4.221, 16.436], [5.497, 0.594, 16.556], [5.742, 5.644, 20.065], [0.495, 0.34, 18.185], [2.231, 7.286, 23.83], [6.651, 5.722, 15.211], [5.73, 0.597, 22.303], [9.231, 7.285, 23.829], [1.05, 2.698, 18.988], [2.266, 5.132, 20.151], [3.979, 4.432, 21.822], [0.48, 8.291, 15.713], [7.481, 9.683, 21.818], [7.335, 4.044, 16.15], [3.98, 9.682, 21.82], [5.877, 0.381, 20.022], [2.229, 9.727, 23.778], [2.231, 0.597, 22.304], [0.482, 6.96, 22.014], [9.232, 0.598, 22.302], [5.731, 2.036, 23.828], [5.731, 4.478, 23.78], [4.577, 9.337, 14.275], [3.91, 5.257, 15.009], [7.481, 3.182, 23.404], [3.982, 1.71, 22.015], [1.579, 6.732, 15.762], [3.981, 6.959, 22.017], [7.479, 4.433, 21.82], [2.228, 4.477, 23.781], [7.558, 4.337, 19.663], [9.232, 5.846, 22.305], [7.532, 9.647, 19.643], [4.053, 5.439, 18.045], [9.183, 5.712, 20.129], [0.508, 9.406, 19.629], [4.1, 4.237, 19.68], [9.231, 4.476, 23.777], [5.901, 3.138, 19.844], [6.322, 0.79, 14.723], [5.732, 9.728, 23.777], [0.411, 4.419, 19.747], [9.474, 1.726, 18.551], [3.982, 3.182, 23.405], [8.831, 5.539, 12.469], [9.162, 7.495, 16.128], [10.039, 2.66, 16.79], [2.559, 1.217, 16.599], [3.067, 5.872, 16.415], [7.726, 2.986, 18.02], [5.086, 7.013, 14.244], [8.408, 6.614, 14.178], [3.745, 2.892, 15.871], [4.448, 7.477, 16.558], [3.468, 10.145, 18.362], [3.745, 9.738, 16.288], [0.136, 4.252, 16.424], [3.595, 9.246, 19.946], [2.258, 1.276, 18.419], [2.132, 9.314, 14.784], [1.698, 9.152, 12.361], [7.421, 5.585, 17.968], [7.372, 2.372, 15.046], [4.602, 1.801, 14.173], [2.16, 8.222, 19.956], [2.16, 0.339, 20.235]]}, "structure_after_r2SCAN": {"cell_angstrom": [10.5, 10.5, 29.0], "elements": "O O O O O Si O Si O O O O Si O Si O Si O Si O O O O Si O Si Si Si O Si O O O Si O Si Si O Si Si O O Si O O Si O Si O O O O O O O Si Si O O O O Si O O O O O O Si O O Si O O O O Hf O Hf Hf Hf Hf O O O O O O O Hf O O O O O O Hf O Hf Hf O O O O O O Hf O O O O Hf O Hf O O O Hf O Hf O O O O Hf O O O O O Hf Hf Hf O O Hf Hf O O Hf O Hf Hf Hf O O O O Ti O Sm Sm Sm O O Sm Ti Ti Ti O O O O O O O", "tags": "1110100010101001100111111110100100011111110100100011001110100000010000101121112222212122212111212212111121221121212122222211221222121111121121121111111111111111111111", "positions_angstrom": [[4.706, 1.543, 10.44], [2.644, 7.712, 9.85], [5.141, 7.357, 10.23], [7.817, 4.798, 7.936], [2.551, 3.154, 11.427], [1.522, 1.25, 6.186], [5.402, 3.393, 7.679], [4.64, 0.647, 6.317], [6.02, 0.844, 12.393], [2.52, 8.545, 5.365], [4.14, 4.441, 9.718], [1.077, 5.396, 6.666], [4.245, 0.675, 9.28], [9.558, 6.74, 7.897], [8.636, 4.002, 6.78], [9.598, 0.978, 9.36], [3.719, 7.266, 11.008], [3.071, 0.876, 6.071], [10.462, 2.067, 8.539], [3.8, 8.199, 12.33], [0.428, 6.913, 11.461], [7.62, 6.799, 9.76], [3.367, 0.542, 12.308], [10.042, 5.521, 11.432], [0.379, 4.218, 11.933], [0.347, 8.431, 12.079], [3.018, 9.638, 13.134], [1.106, 8.886, 6.083], [6.542, 7.044, 12.408], [4.436, 5.568, 5.684], [0.708, 10.421, 5.623], [0.749, 3.007, 9.582], [4.964, 9.688, 5.683], [10.241, 6.297, 6.478], [1.336, 2.779, 5.58], [7.22, 10.244, 12.162], [3.777, 4.207, 11.274], [8.393, 0.74, 11.684], [4.577, 1.675, 12.292], [9.781, 0.496, 10.927], [3.528, 5.77, 11.709], [9.63, 5.136, 9.896], [2.011, 4.146, 6.212], [10.025, 9.398, 11.023], [1.316, 8.785, 7.709], [4.153, 4.334, 8.164], [0.395, 1.485, 11.613], [5.995, 3.208, 6.155], [0.04, 7.7, 5.7], [4.352, 5.691, 7.305], [10.16, 8.313, 13.562], [9.148, 5.001, 15.247], [7.597, 3.036, 6.049], [9.241, 5.176, 5.811], [2.985, 10.236, 9.284], [0.972, 2.942, 11.172], [6.643, 7.515, 10.871], [9.753, 3.099, 7.521], [7.36, 9.762, 13.708], [5.626, 4.54, 5.29], [3.855, 8.33, 7.604], [4.02, 8.399, 5.974], [4.667, 7.1, 5.238], [5.421, 1.825, 5.551], [1.115, 1.322, 7.73], [6.955, 9.142, 10.994], [2.792, 3.655, 7.565], [5.012, 0.698, 7.901], [2.661, 8.774, 8.627], [3.067, 4.83, 5.17], [4.871, 3.347, 12.065], [8.626, 5.834, 8.866], [7.571, 0.708, 18.013], [7.199, 8.348, 18.03], [2.084, 2.286, 23.652], [3.549, 2.818, 18.424], [5.582, 7.056, 18.08], [4.985, 8.503, 19.298], [7.334, 8.684, 23.225], [2.082, 6.098, 22.13], [0.333, 8.685, 23.227], [0.334, 3.434, 23.227], [7.334, 7.211, 21.837], [9.131, 8.606, 19.594], [0.333, 9.936, 21.642], [5.467, 3.495, 16.697], [0.334, 1.963, 21.837], [5.584, 7.539, 23.651], [0.334, 4.686, 21.644], [5.807, 1.925, 18.184], [9.081, 9.978, 23.598], [10.25, 5.546, 17.75], [9.096, 3.395, 19.829], [0.275, 8.553, 17.626], [9.082, 2.286, 23.651], [9.104, 0.583, 20.02], [3.834, 8.684, 23.228], [7.332, 1.961, 21.837], [9.02, 7.318, 18.007], [5.583, 6.098, 22.129], [1.828, 4.489, 16.207], [5.312, 0.782, 16.395], [5.601, 5.889, 19.894], [0.334, 0.596, 18.037], [2.083, 7.537, 23.653], [6.557, 5.739, 15.032], [5.582, 0.848, 22.126], [9.083, 7.537, 23.652], [0.857, 3.009, 18.695], [2.106, 5.399, 19.97], [3.831, 4.684, 21.646], [0.376, 8.616, 15.562], [7.333, 9.935, 21.641], [7.266, 4.102, 15.976], [3.831, 9.934, 21.644], [5.742, 0.618, 19.9], [2.081, 9.979, 23.601], [2.082, 0.849, 22.128], [0.334, 7.212, 21.838], [9.083, 0.849, 22.126], [5.583, 2.288, 23.652], [5.582, 4.73, 23.603], [4.459, 9.556, 14.169], [3.761, 5.391, 14.868], [7.333, 3.433, 23.227], [3.833, 1.962, 21.838], [1.702, 7.23, 15.681], [3.833, 7.21, 21.841], [7.331, 4.685, 21.644], [2.08, 4.729, 23.604], [7.396, 4.552, 19.5], [9.083, 6.098, 22.128], [7.386, 9.852, 19.474], [3.926, 5.665, 17.878], [9.036, 5.959, 19.943], [0.383, 9.663, 19.466], [3.943, 4.5, 19.52], [9.083, 4.727, 23.6], [5.709, 3.373, 19.662], [6.195, 0.839, 14.612], [5.584, 9.979, 23.6], [0.251, 4.679, 19.574], [9.292, 1.953, 18.412], [3.833, 3.433, 23.228], [8.785, 5.641, 12.339], [9.117, 7.736, 15.976], [9.715, 2.812, 16.576], [2.33, 1.38, 16.461], [2.938, 6.044, 16.282], [7.547, 3.161, 17.92], [4.97, 7.116, 14.098], [8.301, 6.826, 14.032], [3.6, 3.052, 15.683], [4.474, 7.622, 16.392], [3.548, 10.645, 18.289], [3.557, 9.806, 16.232], [-0.044, 4.379, 16.304], [3.557, 9.574, 19.758], [2.092, 1.56, 18.262], [1.983, 9.668, 14.55], [1.715, 9.217, 12.157], [7.307, 5.782, 17.795], [7.271, 2.414, 14.895], [4.563, 1.906, 13.99], [2.113, 8.558, 19.666], [1.982, 0.634, 20.053]]}, "notes_on_the_results": {"known_limit": "Where our DFT code holds a lanthanide's 4f shell in the core, it uses pslibrary's PAW files with an added f projector. That projector was set by agreement with VASP, so a repeat in VASP isn't wholly independent. "}, "run_times": ["melt and quench of 2 cells with the learned potential PET-MAD, 64 runs (166 atoms): 2,433 to 7,972 s each on 4 vCPUs (AMD EPYC, Intel Xeon).", "r²SCAN relaxation in our DFT code, 128 runs (166 atoms): 126 to 1,040 s each on 16 vCPUs (AMD EPYC, Intel Xeon).", "HSE06 single point in our DFT code, 4 runs (166 atoms): 474 to 921 s each on 16 vCPUs (AMD EPYC)."]}